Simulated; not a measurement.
{"formula": "ZnIn2S4", "space_group": "Fd-3m", "property": "point defect", "of": {"defect": "Mg on In's site"}, "method": {"name": "HSE06 supercell at one k-point, with the atoms held where r²SCAN left them after a search in PBEsol, and corrected for its size", "program": "VASP 6.6.1, with our DFT code for the band gap and the permittivities, and pydefect 0.10.1 for the correction", "known_error": "Only two deep acceptors' levels were checked, which were 0.06 and 0.13 eV deeper than measured; it binds localised holes less deeply than our study in r²SCAN, by up to 2 eV in the widest gaps."}, "notes": ["This Mg has no valence electron left to give once the defect's charge is −1, so at +1 the further holes are on the host's atoms. Only the nearest neighbours are listed, so longer bonds may be left out.", "The remaining notes are on the crystal's structure and ground state.", "The gap in r²SCAN is typically 20 to 30% too narrow, by our tests."], "caution": "Some of these results are doubtful; see the notes after them.", "values": {"host_band_gap_eV": 2.36, "stable_charges": null, "transition_levels": [{"charges": "+1/-1", "above_valence_band_eV": null, "below_conduction_band_eV": null}]}, "structure": {"origin_choice": 2, "cell": {"a": 10.641}, "sites": [["Zn", "8a", 0.125, 0.125, 0.125], ["In", "16d", 0.5, 0.5, 0.5], ["S", "32e", 0.254, 0.254, 0.254]], "relaxed_in": "r²SCAN", "starting_structure": "a calculated one from the Materials Project"}, "ground_state": {"method": "r²SCAN", "program": "our DFT code", "energy_above_hull_meV_per_atom": 0, "magnetic_order": "none"}, "notes_on_the_results": {"notes": ["Charges from +3 to −1 were calculated, in a supercell of 56 atoms whose images lie 10.6 Å apart. There, at one mean-value k-point, away from Γ, VASP relaxed 14 defect structures with PBEsol, and then, with r²SCAN, the best at each charge that the defect held. A relaxation stops, often at its first step in the second functional, once it is predicted to gain under 4 meV more in the first or 8 meV in the second, and that gain is counted. One that runs out of steps may have up to 50 meV left. The size correction (after Kumagai and Oba) uses a static permittivity of 13.0.", "VASP then ran HSE06 on three of the defect's structures and on the perfect cell, with the atoms held. Those are the states that were stable in r²SCAN or might become so, and the hybrid hasn't tested any other charge. The valence-band top is the perfect cell's highest level, moved by r²SCAN's step from its k-point to the true top, and the gap of 2.4 eV is HSE06's by our DFT code.", "As the Fermi level rises through the gap, the defect's charge seems to go from +1 to −1. (+1/−1) isn't settled: at a charge of 0, the study in r²SCAN, with self-interaction taken out, traps its hole, and the hybrid binds it less than that study does, and by under 0.6 eV if at all, on a structure from that study. Whatever that state's energy, the charges +1 and −1 cross 0.30 eV above the valence-band top and 2.06 eV below the conduction-band bottom, so the acceptor level is at least that deep. The charge of +1 may not be stable at all, since the state at a charge of 0 may lie lower.", "Counting from the valence-band top, the study from r²SCAN's energies, in the same gap, has (0/−1) at 0.39 eV. That study's energy at a charge of 0 isn't plain r²SCAN's, whose self-interaction tends to spread a carrier. The trapped hole's energy is taken from its orbital, as calculated in the same structure without that carrier.", "At a charge of −1, it has 6 S at 2.57 Å, where In had 6 S at 2.62 Å. At a charge of +1, it has 6 S at 2.43 to 2.72 Å, where In had 6 S at 2.62 Å, and lies 0.5 Å off the site, and 2 S atoms have moved 0.7 to 0.8 Å towards the defect's site, and two S have formed a bond of 2.17 Å.", "With self-interaction taken out, the study in r²SCAN traps a hole 0.39 eV from the valence-band top, at a charge of 0. Methods can differ by half an eV or more on such a carrier, even on one structure.", "These further numbers aren't settled. A state at a charge of 0 isn't counted, since a carrier is bound less than in r²SCAN with its self-interaction taken out. If it is counted, then by HSE06's own states, at +1, 0 and −1, the metastable (0/−1) lies 0.23 eV above the valence-band top. The energy of so spread a hole depends on the cell. At its one k-point, the perfect crystal's highest filled level lies 0.06 eV below the valence-band top, and the hole gains up to 0.11 eV by exchange with itself.", "No starting structure put a second hole into the first one's distortion, so a state with two may lie lower than any here, which would deepen its level or add one."]}, "run_times": {"this_property": ["Our DFT code, r²SCAN single point (14 atoms, 3×3×3 k-mesh): 7 s on 4 vCPUs (Intel Xeon).", "Our DFT code, HSE06 single point with band energies (14 atoms, 3×3×3 k-mesh, bands at 1 k-point): 37 s on 16 vCPUs (Intel Xeon).", "Our DFT code, r²SCAN single point with band energies (14 atoms, 4×4×4 k-mesh, bands at 4 k-points): 8 s on 4 vCPUs (Intel Xeon).", "Our DFT code, r²SCAN DFPT Γ-point phonons, permittivity and Born charges with their ground state (14 atoms, 4×4×4 k-mesh, further k-points of its own for the field's response): 37 s on 16 vCPUs (AMD EPYC).", "pydefect, finite-size charge corrections, 21 runs: 2 to 4 s each on 4 vCPUs, summing to 58 s.", "Its runs, timed or not, include those on the perfect crystal, and the semilocal search for the defect's structures."]}}